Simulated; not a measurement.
{"formula": "Bi5Ti2O12", "space_group": "C2/m", "property": "Bader charges", "method": {"name": "r²SCAN, with Bader's analysis of the density", "program": "our DFT code", "known_error": "In our tests on over 100 crystals, our DFT code's and VASP's mean charges of an element differed by 0.01 e in the median, and by about 0.3 e at most, in perchlorates, where our DFT code's match a calculation with all the electrons."}, "notes": ["Sites are numbered by element in the order of the structure's list, and are given only where an element's atoms differ by 0.05 e or more.", "A Bader charge is not an oxidation state: in a salt it's usually smaller, and in an alloy it also counts how the atoms share the space.", "Our own script averages the atoms' charges, and gives any maximum of the density on a bond between two like atoms of a non-metal or metalloid to those atoms.", "Electrons between the atoms, as in an electride, count as an atom's unless the density has a maximum there.", "The values leave out spin–orbit coupling.", "The remaining notes are on the crystal's structure and ground state.", "Without a U, r²SCAN can turn an insulating oxide or halide with moments into a metal.", "r²SCAN can give a metal moments that are too large, or that the real one lacks, and can choose the wrong order."], "caution": "The crystal's structure or ground state is in some doubt; see the notes after the results.", "structure": {"cell": {"a": 12.642, "b": 6.057, "c": 7.321, "beta": 107.55}, "sites": [["Bi", "2a", 0, 0, 0], ["Bi", "4i", 0.3085, 0, 0.1484], ["Bi", "4i", 0.3121, 0, 0.6662], ["Ti", "4h", 0, 0.2383, 0.5], ["O", "4i", 0.0018, 0, 0.3241], ["O", "4i", 0.4996, 0, 0.68], ["O", "8j", 0.1417, 0.242, 0.072], ["O", "8j", 0.1598, 0.2676, 0.5863]], "relaxed_in": "r²SCAN", "starting_structure": "a calculated one from the Alexandria database"}, "values": {"mean_charges_e": {"Bi": 2.04, "Ti": 2.31, "O": -1.23}, "charges_of_unlike_sites_e": {"Bi1": 2.19, "Bi2": 1.98, "Bi3": 2.02, "O1": -1.21, "O2": -1.28, "O3": -1.21, "O4": -1.24}, "mean_basin_volumes_Å3": {"Bi": 17.2, "Ti": 6.9, "O": 13.9}}, "ground_state": {"method": "r²SCAN", "program": "our DFT code", "energy_above_hull_meV_per_atom": 62, "magnetic_order": "ferromagnetic", "kind_of_order_is_decided_in_this_method": false}, "notes_on_the_results": {"notes": ["The remaining notes are on the crystal's structure and ground state.", "The magnetic order is undecided, since the lowest states are too close to rank with confidence."]}, "run_times": {"this_property": ["Our DFT code, r²SCAN single point with Bader charges (19 atoms, 336 k-points, spin-polarised): 54 s on 16 vCPUs (AMD EPYC)."]}}